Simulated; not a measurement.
{"formula": "AgMg2InSe4", "space_group": "I-42m", "property": "point defect", "of": {"defect": "interstitial H"}, "method": {"name": "HSE06 supercell at one k-point, with the atoms held where r²SCAN+rVV10 left them after a search in PBEsol, and corrected for its size", "program": "VASP 6.6.1, with our DFT code for the band gap and the permittivities, and pydefect 0.10.1 for the correction", "known_error": "Hydrogen's levels were 0.09 eV from measured ones on average in eight semiconductors."}, "notes": ["Charges from +1 to −1 were calculated, in a supercell of 48 atoms whose images lie 11.2 Å apart. There, at one mean-value k-point, away from Γ, VASP relaxed eleven defect structures with PBEsol, and then, with r²SCAN+rVV10, the best at each charge that the defect held. A relaxation stops, often at its first step in the second functional, once it is predicted to gain under 4 meV more in the first or 8 meV in the second, and that gain is counted. One that runs out of steps may have up to 50 meV left. The size correction (after Kumagai and Oba) uses a static permittivity of 8.0 to 8.3 by axis.", "Only its likeliest places were calculated, so a lower one may have been missed. Only the nearest neighbours are listed, so longer bonds may be left out.", "The remaining notes are on the crystal's structure and ground state.", "r²SCAN+rVV10 puts Cu's and Ag's filled d levels too high, so such a compound's gap is typically 0.6 to 1.1 eV too narrow, and can close."], "structure": {"cell": {"a": 6.051, "c": 11.708}, "sites": [["Ag", "2a", 0, 0, 0], ["Mg", "4d", 0, 0.5, 0.25], ["In", "2b", 0, 0, 0.5], ["Se", "8i", 0.2457, 0.2457, 0.371]], "relaxed_in": "r²SCAN+rVV10", "starting_structure": "a calculated one from the Alexandria database"}, "values": {"host_band_gap_eV": 2.21, "stable_charges": [1, -1], "transition_levels": [{"charges": "+1/-1", "above_valence_band_eV": 1.73, "below_conduction_band_eV": 0.48}]}, "ground_state": {"method": "r²SCAN+rVV10", "program": "our DFT code", "energy_above_hull_meV_per_atom": 17, "magnetic_order": "none"}, "notes_on_the_results": {"notes": ["VASP then ran HSE06 on three of the defect's structures and on the perfect cell, with the atoms held. Those are the states that were stable in r²SCAN or might become so, and the hybrid hasn't tested any other charge. The valence-band top is the perfect cell's highest level, moved by r²SCAN's step from its k-point to the true top, and the gap of 2.2 eV is HSE06's by our DFT code.", "As the Fermi level rises through the gap, the defect's charge goes from +1 to −1. (+1/−1) lies 1.73 eV above the valence-band top and 0.48 eV below the conduction-band bottom. It takes more than one electron at once (negative U), and there the charge 0 lies 0.44 eV higher by a hydrogen-like estimate.", "Counting from the valence-band top, the study from r²SCAN+rVV10's energies, in the same gap, has (+1/−1) at 1.60 eV.", "At a charge of +1, it has 1 Se at 1.54 Å. At a charge of −1, it has 1 In at 2.04 Å and 2 Mg at 2.09 to 2.12 Å."]}, "run_times": {"this_property": ["Our DFT code, r²SCAN single point, 2 runs (8 atoms): 8 s (75 k-points) and 13 s (200 k-points) on 4 vCPUs (AMD EPYC).", "Our DFT code, r²SCAN single point with band energies, 3 runs (8 atoms): from 8 s (75 k-points, bands at 3 k-points) to 15 s (75 k-points, bands at 49 k-points) on 4 vCPUs (AMD EPYC), summing to 34 s.", "Our DFT code, HSE06 single point (8 atoms, 75 k-points): 34 s on 16 vCPUs (AMD EPYC).", "Our DFT code, r²SCAN DFPT Γ-point phonons, permittivity and Born charges with their ground state (8 atoms, 75 k-points, further k-points of its own for the field's response): 42 s on 16 vCPUs (AMD EPYC).", "pydefect, finite-size charge corrections, 16 runs: 2 to 3 s each on 4 vCPUs (AMD EPYC), summing to 39 s.", "Its runs, timed or not, include those on the perfect crystal, and the semilocal search for the defect's structures."]}}